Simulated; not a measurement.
{"formula": "Sr2Pd2Ga3", "space_group": "C2/m", "property": "plasma frequency and Fermi velocity", "method": {"name": "r²SCAN", "program": "The DFT code and BoltzTraP2 26.3.1", "known_error": "In our tests on 28 metals, its plasma frequencies missed the measured ones by 13% in the median and were mostly too high, most of all in the magnets Fe and FeSn, at 1.7 and 2.6 times the measured."}, "notes": ["BoltzTraP2 interpolated the bands from 2732 irreducible k-points. The sums over the Fermi surface are at 300 K, without spin–orbit coupling. The plasma frequency is Drude's, unscreened. All electrons are taken to have one mean free path λ, which isn't calculated. Correlations that make electrons heavier are left out."], "structure": {"cell": {"a": 11.204, "b": 4.154, "c": 7.668, "beta": 119.97}, "sites": [["Sr", "4i", 0.365, 0, 0.2409], ["Pd", "4i", 0.3738, 0, 0.7993], ["Ga", "2a", 0, 0, 0], ["Ga", "4i", 0.1559, 0, 0.4393]], "relaxed_in": "r²SCAN", "starting_structure": "a calculated one from the Alexandria database"}, "values": {"plasma_frequency_eV": 3.89, "rms_fermi_velocity_1e5_m_per_s": 5.68, "resistivity_times_mean_free_path_1e-16_ohm_m2": 20.2, "lowest_plasma_frequency_eV": 3.17, "highest_plasma_frequency_eV": 4.71, "resistivity_times_mean_free_path_along_best_axis_1e-16_ohm_m2": 15.3, "resistivity_times_mean_free_path_along_worst_axis_1e-16_ohm_m2": 28.2}, "ground_state": {"method": "r²SCAN", "program": "dft", "energy_above_hull_meV_per_atom": 40, "magnetic_order": "none"}, "notes_on_the_results": {"notes": ["The plasma frequency is 4.71 eV along b, 3.61 at 17° from the normal to the ab plane and 3.17 at 17° from a, with a root mean square of 3.89. On their own k-mesh, these sums have 0.40 states per eV and atom at the Fermi level.", "The resistivity times λ is 15.3 × 10⁻¹⁶ Ω m² along b, 20.9 at 16° from the normal to the ab plane and 28.2 at 16° from a, with a harmonic mean of 20.2."]}, "run_times": {"this_property": ["r²SCAN single point with band energies, 8 runs (7 atoms, 288 k-points): from 9 s (bands at 320 k-points) to 21 s (bands at 1,366 k-points) on 16 vCPUs (AMD EPYC), summing to 1.9 min.", "BoltzTraP2, band interpolation and Boltzmann transport, 4 runs (7 atoms, 5 bands): from 5 s (128 irreducible k-points) to 31 s (2,732 irreducible k-points) on 4 vCPUs (AMD EPYC), summing to 52 s.", "Together these used 34 vCPU-minutes."]}}